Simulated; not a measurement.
{"formula": "Ca5Bi6O8Cl12", "space_group": "Immm", "property": "electric field gradients and quadrupole couplings", "method": {"name": "r²SCAN", "program": "dft", "known_error": "In our tests on 74 crystals, 83 quadrupole couplings of various elements lay typically 10% from the measured ones, and within 25% four times in five, though small ones can be far off."}, "notes": ["The gradients are for atoms at rest. Vzz is the tensor's principal value of largest size. A coupling is the size of eQVzz/h, for the isotope's tabulated quadrupole moment Q (Stone, IAEA, INDC(NDS)-0833, 2021, and for Bi arXiv:2503.19488). A site's number counts its element's sites in the structure's order. The gradients are calculated with harder PAW data than usual, which can change the gradients at elements other than Bi by about a tenth.", "Spin–orbit coupling is left out, which can move the gradients at and beside Bi. In our tests it moved some heavy elements' by next to nothing, and Bi's in Bi₂Se₃ by over half.", "The remaining notes are on the crystal's structure and ground state.", "The gap in r²SCAN is typically 20 to 30% too narrow, by our tests.", "With spin–orbit coupling a gap in r²SCAN is usually too narrow, so it needn't be nearer the real one than the gap without."], "caution": "Some of these results are doubtful; see the notes after them.", "values": {"sites": {"Ca1": {"Vzz_1e21_V_per_m2": 2.15, "asymmetry": 0.69, "isotope": "43Ca", "quadrupole_coupling_size_MHz": 2.12, "highest_NQR_line_MHz": 0.431}, "Ca2": {"Vzz_1e21_V_per_m2": 0.97, "asymmetry": 0.83, "isotope": "43Ca", "quadrupole_coupling_size_MHz": 0.954, "highest_NQR_line_MHz": 0.189}, "Ca3": {"Vzz_1e21_V_per_m2": 1.77, "asymmetry": 0.59, "isotope": "43Ca", "quadrupole_coupling_size_MHz": 1.74, "highest_NQR_line_MHz": 0.36}, "Bi1": {"Vzz_1e21_V_per_m2": -20.2, "asymmetry": 0.1, "Vzz_axis": "along c", "isotope": "209Bi", "quadrupole_coupling_size_MHz": 206, "highest_NQR_line_MHz": 34.4}, "Bi2": {"Vzz_1e21_V_per_m2": -24.0, "asymmetry": 0.06, "Vzz_axis": "along c", "isotope": "209Bi", "quadrupole_coupling_size_MHz": 245, "highest_NQR_line_MHz": 40.8}, "O": {"Vzz_1e21_V_per_m2": -4.98, "asymmetry": 0.37, "isotope": "17O", "quadrupole_coupling_size_MHz": 3.08, "highest_NQR_line_MHz": 0.902}, "Cl1": {"Vzz_1e21_V_per_m2": -5.95, "asymmetry": 0.07, "isotope": "35Cl", "quadrupole_coupling_size_MHz": 11.7, "highest_NQR_line_MHz": 5.88}, "Cl2": {"Vzz_1e21_V_per_m2": 4.96, "asymmetry": 0.49, "isotope": "35Cl", "quadrupole_coupling_size_MHz": 9.8, "highest_NQR_line_MHz": 5.09}, "Cl3": {"Vzz_1e21_V_per_m2": 4.85, "asymmetry": 0.8, "isotope": "35Cl", "quadrupole_coupling_size_MHz": 9.57, "highest_NQR_line_MHz": 5.27}, "Cl4": {"Vzz_1e21_V_per_m2": -1.36, "asymmetry": 0.73, "isotope": "35Cl", "quadrupole_coupling_size_MHz": 2.69, "highest_NQR_line_MHz": 1.46}, "Cl5": {"Vzz_1e21_V_per_m2": -3.65, "asymmetry": 0.21, "isotope": "35Cl", "quadrupole_coupling_size_MHz": 7.21, "highest_NQR_line_MHz": 3.63}, "Cl6": {"Vzz_1e21_V_per_m2": 1.29, "asymmetry": 0.41, "isotope": "35Cl", "quadrupole_coupling_size_MHz": 2.55, "highest_NQR_line_MHz": 1.31}}}, "structure": {"cell": {"a": 5.526, "b": 11.094, "c": 21.864}, "sites": [["Ca", "2a", 0, 0, 0], ["Ca", "4h", 0, 0.2317, 0.5], ["Ca", "4j", 0.5, 0, 0.1914], ["Bi", "4i", 0, 0, 0.3022], ["Bi", "8l", 0, 0.2565, 0.1965], ["O", "16o", 0.2428, 0.1279, 0.2496], ["Cl", "2b", 0, 0.5, 0.5], ["Cl", "2c", 0.5, 0.5, 0], ["Cl", "4g", 0, 0.2407, 0], ["Cl", "4i", 0, 0, 0.125], ["Cl", "4j", 0.5, 0, 0.3703], ["Cl", "8l", 0, 0.2695, 0.3772]], "relaxed_in": "r²SCAN", "starting_structure": "a calculated one from the Materials Project"}, "ground_state": {"method": "r²SCAN", "program": "dft", "energy_above_hull_meV_per_atom": 0, "magnetic_order": "none"}, "notes_on_the_results": {"notes": ["By Löwdin's projections, Bi1's p orbital along the axis of Vzz holds 0.62 electrons, and the two across it 0.53 each on average; Bi2's p orbital along the axis of Vzz holds 0.63 electrons, and the two across it 0.53 each on average. These counts move charge from anions to cations, so they compare only between sites with like neighbours, and to about 0.03 electron. In our tests an imbalance of under 0.2 electron followed the gradient poorly.", "Where the asymmetry is near 1, Vzz's sign and axis say little.", "The remaining notes are on the crystal's structure and ground state.", "The ground state's band edges weren't searched for again with spin–orbit coupling, so its gap with that may be too wide."]}, "run_times": {"this_property": ["r²SCAN single point with electric field gradients (31 atoms, 64 k-points, 800 eV cutoff): 36 s on 16 vCPUs (Intel Xeon).", "r²SCAN single point (31 atoms, 64 k-points): 20 s on 16 vCPUs (Intel Xeon).", "Together these used 15 vCPU-minutes."]}}